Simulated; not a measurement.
{"material": "ScGe on AlP(110)", "family": "metallic compounds on III–V and II–VI semiconductors", "design": {"semiconductor": "AlP", "face": "(110)", "contact": "ScGe"}, "name": "ScGe on AlP(110)", "semiconductor": "AlP", "semiconductor_face": "(110)", "contact": "ScGe", "contact_structure": "CrB type", "contact_space_group": "Cmcm", "spin": "none, so any magnetic order is left out", "terminating_element": null, "segregated_element": null, "method": "Periodic cells of alternating semiconductor and contact, each with two interfaces and its own orientation of the contact, which takes the strain. The learned potential PET-MAD chose each cell's endings and arrangement. Our DFT code then relaxed all but the semiconductor's middle in r²SCAN (PAW, 480 eV). A barrier joins r²SCAN's Fermi level to the bulk's HSE06 band edges through the electrostatic potential in that middle, with spin–orbit coupling in the valence edge. It and the interface energy are means of the cell's two interfaces. The interface energy is against the bulk semiconductor and the strained contact, whose strain energy is the learned potential's, at the chemical potentials given, which are in the middle of any range that is left free, and against the pure element for any added atoms. That with no reservoir has each cell at the potentials that favour it least, of those that the two crystals allow. A relaxation has settled once its forces are under 0.12 eV/Å and the next step promises under 0.03 eV, or once they are under 0.35 eV/Å and two steps have gained under 0.03 eV.", "check_against_measurements": {"summary": "This method failed its comparison with measurements on such contacts. Against 47 published barriers of cleanly laid contacts on III–V crystals, nearly all pure metals and two on an antimony-covered face, it was 0.30 eV off (root mean square), and 0.19 eV too low on average. The difference between two contacts on one crystal was 0.22 eV off, which is worse than the 0.17 eV of predicting none, though the difference between two semiconductors under one metal did beat that. These compounds, the ordered alloys and interface energies are unchecked. So these values are this method's, and aren't known to be a real contact's.", "properties": {}}, "notes": ["every interface is clean and at 0 K; the search lets the outer 3 to 4 Å of each crystal mix, which for a reactive metal can take up most or all of the contact, as that may be only 11 Å thick", "the search is short and can miss the lowest arrangement, and the barriers have no image lowering or band bending", "the k-mesh is shifted to leave out the zone's centre, so states at a band's very edge aren't sampled; a negative barrier means that the Fermi level lies in the band, and its size is rough", "VASP supplied the band edges' small steps from the k-mesh to the true extrema, and the spin–orbit shift"], "caution": "Some of these results are doubtful; see the notes after them.", "electron_barrier_eV": 0.87, "hole_barrier_eV": 1.38, "hse06_band_gap_eV": 2.26, "interface_energy_J_per_m2": -0.38, "interface_energy_with_no_reservoir_J_per_m2": 0.88, "values_are": "means over the cells", "cells_without_a_result": 0, "barrier_standard_error_eV": 0.14, "barrier_standard_error_is": "from the 0.14 eV by which such a contact's cells usually scatter", "chemical_potentials_against_the_elements_eV": {"Al": -0.75, "P": -0.75, "Sc": -0.91, "Ge": -0.91}, "cells": [{"contact_face": "(110)", "contact_strains_percent": [2.7, 0.8], "area_angstrom2": 42.3, "formula": "Al22Ge12P26Sc16", "electron_barrier_eV": 0.87, "hole_barrier_eV": 1.38, "interface_energy_J_per_m2": -0.38, "k_mesh": [4, 4, 1], "largest_force_eV_per_angstrom": 0.067, "relaxation_settled": true, "thickest_mixed_layer_angstrom": 0.0, "contact_atoms": 28, "contact_atoms_over_3.6_angstrom_from_the_semiconductors": 16, "structure_from_the_learned_potential": {"lattice_angstrom": [[3.869, 5.472, 0.0], [-3.869, 5.472, 0.0], [1.92, 1.636, 36.466]], "species": ["Ge", "Ge", "Ge", "Ge", "Sc", "Sc", "Sc", "Sc", "P", "P", "P", "P", "Al", "Al", "Al", "Al", "P", "P", "Al", "P", "Al", "P", "Al", "P", "Al", "P", "Al", "P", "Al", "P", "Al", "P", "Al", "P", "Al", "P", "Al", "P", "Al", "P", "Al", "P", "Al", "P", "Al", "P", "P", "P", "Al", "Al", "Al", "Al", "P", "P", "P", "P", "Sc", "Sc", "Sc", "Sc", "Ge", "Ge", "Ge", "Ge", "Sc", "Sc", "Sc", "Sc", "Ge", "Ge", "Ge", "Ge", "Sc", "Sc", "Sc", "Sc"], "cartesian_positions_angstrom": [[0.007, 8.644, -14.963], [0.007, 3.172, -14.963], [1.945, 7.049, -14.07], [-1.924, 7.049, -14.07], [1.942, 4.404, -13.304], [-1.928, 4.404, -13.304], [0.008, 7.211, -11.932], [0.008, 1.739, -11.932], [0.007, 4.409, -11.629], [0.007, 9.881, -11.629], [1.942, 6.926, -9.812], [-1.927, 6.926, -9.812], [0.008, 10.934, -9.543], [0.008, 5.462, -9.543], [1.94, 8.196, -7.804], [-1.929, 8.196, -7.804], [0.005, 9.555, -7.677], [0.005, 4.083, -7.677], [-3.866, 5.49, -5.775], [-1.931, 6.852, -5.831], [0.003, 5.49, -5.775], [1.938, 6.852, -5.831], [1.935, 2.736, -3.869], [0.0, 9.576, -3.869], [1.935, 8.208, -3.869], [0.0, 4.104, -3.869], [-3.869, 5.472, -1.935], [-1.935, 6.84, -1.935], [0.0, 5.472, -1.935], [1.935, 6.84, -1.935], [1.935, 2.736, 0.0], [0.0, 9.576, 0.0], [-1.935, 2.736, 0.0], [0.0, 4.104, 0.0], [-3.869, 5.472, 1.935], [-1.935, 6.84, 1.935], [0.0, 5.472, 1.935], [1.935, 6.84, 1.935], [-1.935, 8.208, 3.869], [0.0, 9.576, 3.869], [-1.935, 2.736, 3.869], [0.0, 4.104, 3.869], [-3.872, 5.487, 5.778], [-1.937, 6.85, 5.83], [-0.003, 5.487, 5.778], [1.932, 6.85, 5.83], [-0.006, 4.078, 7.677], [-0.006, 9.55, 7.677], [-1.941, 8.189, 7.806], [1.928, 8.189, 7.806], [-0.006, 5.452, 9.547], [-0.006, 10.924, 9.547], [-1.94, 6.917, 9.814], [1.93, 6.917, 9.814], [-0.01, 9.869, 11.635], [-0.01, 4.397, 11.635], [-0.012, 1.714, 11.94], [-0.012, 7.186, 11.94], [-1.943, 4.516, 13.318], [1.926, 4.516, 13.318], [1.925, 7.338, 14.082], [-1.944, 7.338, 14.082], [-0.009, 5.745, 14.985], [-0.009, 0.273, 14.985], [-0.009, 3.107, 15.874], [-0.009, 8.578, 15.874], [1.927, 6.001, 16.943], [-1.943, 6.001, 16.943], [1.926, 3.381, 17.864], [-1.943, 3.381, 17.864], [-0.007, 7.176, 18.62], [-0.007, 1.704, 18.62], [-0.008, 4.555, 19.545], [-0.008, 10.027, 19.545], [1.928, 7.449, 20.612], [-1.941, 7.449, 20.612]]}, "structure_relaxed_in_r2scan": {"lattice_angstrom": [[3.869, 5.472, 0.0], [-3.869, 5.472, 0.0], [1.919, 1.735, 36.474]], "species": ["Ge", "Ge", "Ge", "Ge", "Sc", "Sc", "Sc", "Sc", "P", "P", "P", "P", "Al", "Al", "Al", "Al", "P", "P", "Al", "P", "Al", "P", "Al", "P", "Al", "P", "Al", "P", "Al", "P", "Al", "P", "Al", "P", "Al", "P", "Al", "P", "Al", "P", "Al", "P", "Al", "P", "Al", "P", "P", "P", "Al", "Al", "Al", "Al", "P", "P", "P", "P", "Sc", "Sc", "Sc", "Sc", "Ge", "Ge", "Ge", "Ge", "Sc", "Sc", "Sc", "Sc", "Ge", "Ge", "Ge", "Ge", "Sc", "Sc", "Sc", "Sc"], "cartesian_positions_angstrom": [[0.006, 8.636, -14.935], [0.006, 3.164, -14.935], [1.941, 7.051, -14.098], [-1.928, 7.051, -14.098], [1.94, 4.407, -13.307], [-1.929, 4.407, -13.307], [0.006, 7.248, -11.933], [0.006, 1.776, -11.933], [0.005, 4.429, -11.63], [0.005, 9.901, -11.63], [1.939, 6.918, -9.811], [-1.93, 6.918, -9.811], [0.004, 10.938, -9.545], [0.004, 5.466, -9.545], [1.938, 8.196, -7.813], [-1.932, 8.196, -7.813], [0.003, 9.555, -7.68], [0.003, 4.083, -7.68], [-3.867, 5.488, -5.782], [-1.933, 6.855, -5.831], [0.002, 5.488, -5.782], [1.936, 6.855, -5.831], [1.935, 2.736, -3.869], [0.0, 9.576, -3.869], [1.935, 8.208, -3.869], [0.0, 4.104, -3.869], [-3.869, 5.472, -1.935], [-1.935, 6.84, -1.935], [0.0, 5.472, -1.935], [1.935, 6.84, -1.935], [1.935, 2.736, 0.0], [0.0, 9.576, 0.0], [-1.935, 2.736, 0.0], [0.0, 4.104, 0.0], [-3.869, 5.472, 1.935], [-1.935, 6.84, 1.935], [0.0, 5.472, 1.935], [1.935, 6.84, 1.935], [-1.935, 8.208, 3.869], [0.0, 9.576, 3.869], [-1.935, 2.736, 3.869], [0.0, 4.104, 3.869], [-3.872, 5.482, 5.784], [-1.937, 6.848, 5.829], [-0.003, 5.482, 5.784], [1.932, 6.848, 5.83], [-0.006, 4.065, 7.676], [-0.006, 9.537, 7.676], [-1.94, 8.179, 7.817], [1.929, 8.179, 7.817], [-0.008, 5.434, 9.548], [-0.008, 10.905, 9.548], [-1.942, 6.893, 9.814], [1.927, 6.893, 9.814], [-0.008, 9.85, 11.627], [-0.008, 4.378, 11.627], [-0.008, 1.684, 11.941], [-0.008, 7.156, 11.941], [-1.943, 4.51, 13.314], [1.926, 4.51, 13.314], [1.926, 7.321, 14.106], [-1.943, 7.321, 14.106], [-0.009, 5.727, 14.955], [-0.009, 0.255, 14.955], [-0.009, 3.096, 15.865], [-0.009, 8.568, 15.865], [1.925, 6.038, 16.925], [-1.944, 6.038, 16.925], [1.925, 3.399, 17.884], [-1.944, 3.399, 17.884], [-0.01, 7.217, 18.601], [-0.01, 1.745, 18.601], [-0.01, 4.58, 19.56], [-0.01, 10.052, 19.56], [1.924, 7.527, 20.613], [-1.945, 7.527, 20.613]]}}], "notes_on_the_results": {"notes": ["in cell 1 the two interfaces together are rich in the semiconductor's anions, as the search could choose among a face's endings and add atoms; a real contact with fewer to draw on could have another barrier", "a negative interface energy may mean that the two crystals gain by reacting, or may come from where a free chemical potential was put in its range. The barrier is that of the arrangements found, and another search could give a different one", "the search could add or remove atoms at the chemical potentials given, as if from a reservoir, and the interface energy includes what that gained; had the two crystals been their only source, with pure elements left over, the same cells would give 0.88 J/m², or less if those elements reacted in turn"]}, "run_times": ["structure search with the learned potential PET-MAD, 5 runs (76 to 183 atoms): 313 to 838 s each on 16 vCPUs (AMD EPYC, Intel Xeon).", "r²SCAN relaxation in our DFT code (76 atoms): 40 s on 16 vCPUs (Intel Xeon).", "r²SCAN single point in our DFT code (76 atoms): 132 s on 16 vCPUs (Intel Xeon)."]}